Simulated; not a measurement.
{"formula": "YIrGe2", "space_group": "Immm", "property": "surface energy and work function", "of": {"face": "(1 0 0)", "termination": "YIrGe2, with YIrGe2 at 2.13 Å beneath it as cut"}, "method": {"name": "r²SCAN on a slab", "program": "dft", "known_error": "In our r²SCAN tests, work functions were 0.2 eV too low on average and up to 0.7 (37 faces of 16 crystals), and five elements' mean surface energies within 21% of measurement; compounds' are untested."}, "notes": ["The surface stress is rough: in our test on one face of a metal, it went from 0.8 to 1.9 N/m with the mesh and the thickness.", "The cut breaks 19.7 Y–Ge (2.94 to 3.38 Å), 11.3 Y–Ir (3.17 to 3.23 Å) and 5.6 Ir–Ge (2.46 Å) bonds per nm², for the two new faces together.", "The slab is bare and stoichiometric. A learned potential (PET-OMat) chose its cut and starting positions, from which r²SCAN relaxed it. A reconstruction may have been missed, and no other thickness was tried.", "The values leave out spin–orbit coupling."], "values": {"surface_energy_J_per_m2": 1.53, "work_function_eV": 4.31, "tensile_surface_stress_averaged_over_directions_N_per_m": 1.7, "outer_atoms_move_out_from_slab_middle_A": {"Y": {"least": -0.39, "greatest": -0.02}, "Ir": -0.12, "Ge": 0.21}}, "structure": {"cell": {"a": 4.267, "b": 8.836, "c": 16.075}, "sites": [["Y", "4g", 0, 0.2396, 0], ["Y", "4i", 0, 0, 0.2058], ["Ir", "8l", 0, 0.2485, 0.3546], ["Ge", "4i", 0, 0, 0.4224], ["Ge", "4j", 0.5, 0, 0.0767], ["Ge", "8l", 0, 0.346, 0.201]], "relaxed_in": "r²SCAN", "starting_structure": "a calculated one from the Materials Project", "slab": {"atoms": 80, "thickness_A": 10.7, "surface_cell": {"a": 8.84, "b": 16.07, "gamma": 90.0}}}, "ground_state": {"method": "r²SCAN", "program": "dft", "energy_above_hull_meV_per_atom": 0, "magnetic_order": "none"}, "run_times": {"this_property": ["The learned potential PET-OMat, first guess at the structure, which DFT may not use (16 atoms): 12 s on 4 vCPUs (AMD EPYC).", "The learned potential PET-OMat, screening and relaxations of candidate slabs, 3 runs (at most 112 atoms): from 42 s (1 face) to 5.3 min (14 faces) on 16 vCPUs (AMD EPYC), summing to 7.3 min.", "r²SCAN relaxation in a fixed cell, 4 runs (cell with vacuum): from 47 s (32 atoms, 45 k-points, 5 steps) to 1.8 min (80 atoms, 15 k-points, 9 steps) on 16 vCPUs (AMD EPYC), summing to 5.4 min.", "r²SCAN single point, 8 runs: from 43 s (16 atoms, 980 k-points) to 2.6 min (64 atoms, 49 k-points, cell with vacuum) on 16 vCPUs (AMD EPYC), summing to 12 min.", "Together these used 6.6 vCPU-hours.", "These runs were for 4 cuts of its faces together."]}}